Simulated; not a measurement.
{"formula": "HgTeI", "space_group": "C2/m", "property": "refractive index and optical absorption", "method": {"name": "r²SCAN+rVV10 by independent particles, moved to HSE06's gap, without excitons, local fields, phonons or spin–orbit coupling", "program": "dft", "known_error": "In our tests on 54 crystals with direct gaps over 1.2 eV, it missed the refractive index measured below the gap by 3% on average, while Abbe numbers were about a quarter too high, and absorption near the edge was often only half the measured."}, "notes": ["Local fields would lower the index and the absorption most for light polarised perpendicular to its layers. In our tests on four layered semiconductors, that index less the one within the layers was 0.2 to 0.6 too high, so a large birefringence may be half the real one, and a small one many times too small or of the wrong sign. If p, d or f levels of Hg, Te and I form a band edge, spin–orbit coupling mixes them, which can shrink the spread between polarisations.", "The onsets share the error of HSE06's gap. In our tests on 150 semiconductors to which it gave 1 to 4 eV, HSE06 missed the measured gap by 0.3 eV on average, and was up to about 1 eV too narrow in ionic ones.", "Coordinates of k are in the reciprocal axes of the conventional cell."], "caution": "Some of these results are doubtful; see the notes after them.", "structure": {"cell": {"a": 12.761, "b": 4.539, "c": 7.672, "beta": 96.84}, "sites": [["Hg", "4i", 0.0763, 0, 0.283], ["Te", "4i", 0.3959, 0, 0.9192], ["I", "4i", 0.1496, 0, 0.6473]], "relaxed_in": "r²SCAN+rVV10", "starting_structure": "a calculated one from the Alexandria database"}, "values": {"refractive_index_at_long_wavelengths": 2.9, "electronic_permittivity": 8.39, "refractive_index_at_589_nm": 3.41, "refractive_index_at_589_nm_by_polarisation": {"along b": 3.25, "at 38° from a": 3.11, "at 45° from c": 3.93}, "birefringence_at_long_wavelengths": 0.537, "birefringence_at_589_nm": 0.812, "abbe_number": null, "onset_of_direct_absorption_at_1_per_μm_eV": 1.65, "onset_above_band_gap_eV": 0.34, "onset_of_direct_absorption_at_10_per_μm_eV": 2.28, "direct_absorption_at_589_nm_per_μm": 7.6, "efficiency_of_an_ideal_solar_cell_0.5_μm_thick_by_direct_absorption_percent": 22.1}, "ground_state": {"method": "r²SCAN+rVV10", "program": "dft", "energy_above_hull_meV_per_atom": 21, "magnetic_order": "none"}, "notes_on_the_results": {"notes": ["Every transition is moved up by 0.43 eV, which makes the least direct gap 1.61 eV, as in HSE06. The band gap in HSE06 is 1.31 eV, and without phonons nothing is absorbed between the two.", "The transition across r²SCAN+rVV10's least direct gap, at a point near k = (0.52, 0, 0.14), is allowed: its Kane energy 2|p|²/m is 1.53 eV, as a mean over polarisations.", "Some polarisation reaches 1 per μm at 1.61 eV, and at 2.24 eV all of them do, a spread of 0.62 eV. The first polarisation lies along b and the last nearly perpendicular to the bc plane, 90° apart.", "Up to 9 eV, the mean ε₂, smoothed by 0.1 eV, has peaks of 16 at 3.1 eV and 6.7 at 7.1 eV.", "Light of 589 nm lies above the direct gap, so the index there is the real part of a complex one, which we haven't tested and which can change fast with the wavelength. The mean index rises by 0.3163 from 656 to 486 nm, for an Abbe number of 7.6, which doesn't count, since the crystal absorbs at or near those wavelengths.", "Sunlight (AM1.5G) offers 35.6 mA/cm² above the band gap of 1.31 eV, of which a film 500 nm thick on a mirror, with no reflection at its front, absorbs 23.9 by direct transitions. With only the radiative loss of a perfect absorber with that gap, a film's efficiency would be 22.1%. With so indirect a gap a real film also absorbs with a phonon's help, as silicon does, and could be far more efficient.", "Spin–orbit coupling, which is left out, narrows the least direct gap by 0.06 eV, and may move the onsets by as much.", "The remaining notes are on the crystal's structure and ground state.", "The crystal's relaxation began in space group P-1 with 6 atoms in the primitive cell, and ended within 0.03 Å of the higher symmetry of space group C2/m.", "At its size, the gap in r²SCAN+rVV10 is typically 20 to 40% too narrow, by our tests, and can be under half the real one."]}, "run_times": {"this_property": ["HSE06 single point with band energies (6 atoms, 72 k-points, bands at 5 k-points): 16 s on 16 vCPUs (AMD EPYC).", "r²SCAN+rVV10 single point with independent-particle optics (6 atoms, 72 k-points, 91 bands, k·p interpolation between the k-points): 69 s on 4 vCPUs (Intel Xeon).", "r²SCAN+rVV10 single point with independent-particle optics (6 atoms, 72 k-points, 1 k-point for the optics, 11 empty bands): 40 s on 4 vCPUs (Intel Xeon).", "Together these used 12 vCPU-minutes."]}}